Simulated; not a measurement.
{"formula": "SrCaMgBi2", "space_group": "Cmc2_1", "property": "quasiparticle band gap", "method": {"name": "G₀W₀ from r²SCAN, without phonons or spin–orbit coupling, but for the values that name the coupling", "program": "dft", "known_error": "In our tests on nine simple compounds of Tl, Pb or Bi, G₀W₀ from r²SCAN was 0.3 eV too wide on average with spin–orbit coupling."}, "notes": ["For the gap with spin–orbit coupling, each band edge is moved as the coupling moves it in r²SCAN.", "The DFT code gives the quasiparticle levels, and our own scripts extrapolate them in plane waves and k-points and interpolate them onto a denser mesh of k-points.", "Coordinates of k are in the reciprocal axes of the conventional cell.", "The remaining notes are on the crystal's structure and ground state.", "The ground state's two gaps alone don't show whether spin–orbit coupling has inverted the bands."], "structure": {"cell": {"a": 4.798, "b": 18.331, "c": 7.412}, "sites": [["Sr", "4a", 0, 0.1978, 0], ["Ca", "4a", 0, 0.02, 0.2968], ["Mg", "4a", 0, 0.4035, 0.1245], ["Bi", "4a", 0, 0.1715, 0.5179], ["Bi", "4a", 0, 0.4371, 0.517]], "relaxed_in": "r²SCAN+rVV10", "starting_structure": "a guess, made by putting other elements into another crystal's structure, and relaxing or resizing it with learned potentials"}, "values": {"band_gap_eV": 1.04, "gap_type": "indirect", "valence_top_at": "Γ", "conduction_bottom_at": "zone-boundary point k = (0, 1, 0)", "least_direct_gap_eV": 1.2, "least_direct_gap_at": "Γ", "numerical_error_eV": 0.07, "quasiparticle_weight_at_valence_top": 0.77, "quasiparticle_weight_at_conduction_bottom": 0.77, "gap_between_the_same_states_in_r²SCAN_eV": 0.54, "gap_between_the_same_states_with_bare_exchange_eV": 5.0, "band_gap_with_spin_orbit_eV": 0.61, "least_direct_gap_with_spin_orbit_eV": 0.8}, "ground_state": {"method": "r²SCAN+rVV10", "program": "dft", "energy_above_hull_meV_per_atom": 0, "band_gap_eV": 0.52, "band_gap_with_spin_orbit_eV": 0.09, "magnetic_order": "none"}, "notes_on_the_results": {"notes": ["G₀W₀ starts from r²SCAN without rVV10, whose gap on this structure is 0.54 eV.", "On 36 k-points, with the screening and the empty bands cut off at 100 eV, G₀W₀'s gap is an unconverged 0.91 eV. Extrapolating the mesh, from 10 and 36 points, changes that by +0.05 eV. Extrapolating the basis, by runs with harder PAW files and cutoffs of up to 260 eV on a coarser mesh, and by a remainder that is fitted to higher cutoffs in small cells, changes it by +0.08 eV. The numerical error is about ±0.07 eV, mostly from the basis.", "With the coupling, r²SCAN's least direct gap is 0.51 eV. Its bands are taken not to be inverted, since the states on the gap's two sides don't exchange their weights on the elements."]}, "run_times": {"this_property": ["G₀W₀@r²SCAN quasiparticle energies with their ground state, 4 runs (10 atoms): from 30 s (4 k-points, 800 bands, 100 eV screening cutoff) to 2.1 min (10 k-points, 800 bands, 100 eV screening cutoff) on 4 vCPUs (Intel Xeon), summing to 5.3 min.", "G₀W₀@r²SCAN quasiparticle energies with their ground state, 2 runs (10 atoms): 1.7 min (36 k-points, 800 bands, 100 eV screening cutoff) and 2.5 min (6 k-points, 1,645 bands, 165 eV screening cutoff) on 16 vCPUs (Intel Xeon).", "G₀W₀@r²SCAN quasiparticle energies with their ground state (10 atoms, 6 k-points, 3,179 bands, 260 eV screening cutoff): 3.3 min on 60 vCPUs (Intel Xeon).", "r²SCAN+rVV10 single point with band energies, 2 runs (10 atoms, 80 k-points): 22 s (bands at 2 k-points) and 29 s (bands at 10 k-points) on 4 vCPUs (Intel Xeon).", "r²SCAN single point, 2 runs (10 atoms): 13 s (36 k-points) and 66 s (144 k-points) on 4 vCPUs (AMD EPYC).", "r²SCAN single point with band energies (10 atoms, 80 k-points, bands at 102 k-points): 19 s on 16 vCPUs (AMD EPYC).", "r²SCAN single point with band energies, 4 runs (10 atoms, 80 k-points): from 16 s (bands at 7 k-points) to 47 s (bands at 18 k-points) on 4 vCPUs (AMD EPYC), summing to 2.1 min.", "r²SCAN+SOC single point with band energies, 2 runs (10 atoms, 48 k-points): 11 s (bands at 7 k-points) and 17 s (with a search for the band edges over many further k-points) on 16 vCPUs (AMD EPYC).", "r²SCAN single point with band energies, 2 runs (10 atoms): 19 s (80 k-points, bands at 2 k-points) and 22 s (48 k-points, bands at 7 k-points) on 4 vCPUs (Intel Xeon).", "Together these used 5.3 vCPU-hours."]}}